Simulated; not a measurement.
{"formula": "Bi2O3", "space_group": "R-3c", "property": "electric field gradients and quadrupole couplings", "method": {"name": "r²SCAN", "program": "dft", "known_error": "In our tests on 74 crystals, 83 quadrupole couplings of various elements lay typically 10% from the measured ones, and within 25% four times in five, though small ones can be far off."}, "notes": ["The gradients are for atoms at rest. Vzz is the tensor's principal value of largest size. A coupling is the size of eQVzz/h, for the isotope's tabulated quadrupole moment Q (Stone, IAEA, INDC(NDS)-0833, 2021, and for Bi arXiv:2503.19488). The gradients are calculated with harder PAW data than usual, which can change the gradients at elements other than Bi by about a tenth.", "Spin–orbit coupling is left out, which can move the gradients at and beside Bi. In our tests it moved some heavy elements' by next to nothing, and Bi's in Bi₂Se₃ by over half.", "The remaining notes are on the crystal's structure and ground state.", "With spin–orbit coupling a gap in r²SCAN is usually too narrow, so it needn't be nearer the real one than the gap without."], "values": {"sites": {"Bi": {"Vzz_1e21_V_per_m2": -45.4, "asymmetry": 0.0, "Vzz_axis": "along c", "isotope": "209Bi", "quadrupole_coupling_size_MHz": 463, "highest_NQR_line_MHz": 77.2}, "O": {"Vzz_1e21_V_per_m2": -4.86, "asymmetry": 0.19, "isotope": "17O", "quadrupole_coupling_size_MHz": 3.01, "highest_NQR_line_MHz": 0.896}}}, "structure": {"cell": {"a": 6.368, "c": 13.802}, "sites": [["Bi", "12c", 0, 0, 0.1352], ["O", "18e", 0.2495, 0, 0.25]], "relaxed_in": "r²SCAN", "starting_structure": "a calculated one from the Alexandria database"}, "ground_state": {"method": "r²SCAN", "program": "dft", "energy_above_hull_meV_per_atom": 44, "magnetic_order": "none"}, "notes_on_the_results": {"notes": ["By Löwdin's projections, Bi's p orbital along the axis of Vzz holds 0.65 electrons, and the two across it 0.54 each on average. These counts move charge from anions to cations, so they compare only between sites with like neighbours, and to about 0.03 electron. In our tests an imbalance of under 0.2 electron followed the gradient poorly.", "The remaining notes are on the crystal's structure and ground state.", "The crystal lies 44 meV per atom above another structure of this formula, a measured one (COD 1526458) in space group P2_1/c.", "Without spin–orbit coupling, a wide gap in r²SCAN of an oxide of Bi is typically within about 10% of the measured edge of absorption."]}, "run_times": {"this_property": ["r²SCAN single point with electric field gradients (10 atoms, 7×7×7 k-mesh, 800 eV cutoff): 17 s on 4 vCPUs (AMD EPYC).", "r²SCAN single point (10 atoms, 7×7×7 k-mesh): 10 s on 4 vCPUs (AMD EPYC).", "Together these used 1.8 vCPU-minutes."]}}